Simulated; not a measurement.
{"material": "amorphous Hf₅₂Si₂₆La₂₂ oxide", "family": "amorphous high-κ oxides", "design": {"base": "Hf", "second": "Si", "second_percent": 26, "third": "La", "third_percent": 22, "fourth": null, "fourth_percent": 0, "nitrogen": 0}, "nominal_atomic_percent": {"Hf": 17.99, "La": 7.61, "O": 65.4, "Si": 9.0}, "method": "One cell of this glass, which learned potentials quenched from the melt and DFT then relaxed. One cell's values scatter about the glass's. Springs kept the hot anions from pairing. So fast a quench leaves more disorder than a real glass has, and the composition may really crystallise or unmix. VASP then calculated the cells in r²SCAN+rVV10 at one k-point, without spin. A cell counts as relaxed if no force is over 0.15 eV/Å. A learned potential proposes how the ions follow a strain or a field, and directions in which it slides are pinned. That can leave one cell's modulus a fifth too high. The moduli are Voigt's averages, an upper bound. Neighbours are counted within 1.32 times the cation's usual distance to its three nearest anions, and their means are over the cations. The mean bond length averages each kind of bond's median. The formation energy is from the elements' crystals and molecules, whose runs had their own cutoff and k-meshes, with no correction. The electrons' responses are plain r²SCAN's. The spectrum is of independent electrons on a finer mesh, with the empty bands raised by HSE06's shift. Tauc's line is fitted where α is 30,000 to 200,000 per cm, and no gap is given where it ends well below the cells' lowest transitions. The index is at 633 nm, from ε∞ in a finite field, with that spectrum's dispersion.", "check_against_measurements": {"summary": "Against measurements on dense films and bulk glasses of oxides and oxynitrides, this method's mean error, and its root-mean-square error in a change, were: density 1% low and 5% (45 cases); Young's modulus 18% low and 21% (29 cases); index 1% high and 3% (34 cases); dielectric constant κ 3% low and 37% (76 cases); Tauc gap 13% low and 23% (31 cases, and 1 with no value). Over amorphous materials of all sorts, they were 1% high and 2% for 50 bond lengths, and 1% high and 13% for 53 coordination numbers. No formation energy or thermal conductivity was compared.", "properties": {"density": {"bar": "met", "least_change_taken_as_resolved": "12%"}, "Young's modulus": {"bar": "missed, with an error in a change of 21% (23% among films), against a bar of 11% and 64% for predicting no change", "least_change_taken_as_resolved": "26%"}, "refractive index": {"bar": "missed, with an error in a change of 4.1% among films, against a bar of 3.5% and 19% for predicting no change", "least_change_taken_as_resolved": "7%"}, "dielectric constant κ": {"bar": "missed, with an error in a change of 37% (45% among films), against a bar of 15% and 90% for predicting no change", "least_change_taken_as_resolved": "57%"}, "Tauc gap": {"bar": "missed, with an error in a change of 23%, against a bar of 9% and 39% for predicting no change", "least_change_taken_as_resolved": "26%"}, "mean bond length": {"bar": "missed, with an error in a change of 2.7% among films, against a bar of 2% and 22% for predicting no change", "least_change_taken_as_resolved": "4%"}, "mean coordination number": {"bar": "missed, with an error in a change of 13% (15% among films), against a bar of 10% and 69% for predicting no change", "least_change_taken_as_resolved": "17%"}}}, "atoms_in_the_cell": {"Hf": 18, "La": 8, "O": 66, "Si": 9}, "density_g_per_cm3": 7.051, "youngs_modulus_gpa": 93.329, "mean_coordination": 6.143, "mean_bond_length_angstrom": 2.154, "formation_energy_ev_per_atom": -3.545, "static_dielectric_constant": 17.526, "refractive_index": 1.959, "tauc_gap_ev": 5.67, "bulk_modulus_gpa": 95.649, "shear_modulus_gpa": 34.893, "electronic_dielectric_constant": 3.744, "hse06_gap_between_levels_at_gamma_ev": 5.411, "failures": [], "structure_from_the_learned_potential": {"cubic_cell_side_angstrom": 11.122, "positions_angstrom": {"Hf": [[2.365, 0.379, 7.733], [6.362, 0.516, 1.89], [7.393, 6.124, 6.796], [3.272, 9.695, 0.763], [9.806, 0.637, 6.17], [10.332, 0.182, 2.627], [4.753, 9.302, 4.162], [1.511, 3.894, 2.118], [11.046, 7.843, 1.87], [9.092, 10.626, 10.937], [1.732, 10.126, 4.411], [0.305, 2.997, 8.156], [10.573, 4.694, 5.3], [5.798, 0.281, 9.622], [6.288, 8.315, 1.084], [2.779, 6.99, 10.901], [0.181, 4.899, 10.745], [5.217, 3.359, 3.221]], "La": [[8.643, 5.136, 1.962], [4.09, 7.943, 7.497], [8.723, 7.383, 9.607], [3.571, 3.129, 9.431], [5.896, 1.259, 6.057], [8.065, 3.046, 8.807], [9.469, 8.266, 4.988], [2.157, 2.334, 5.047]], "O": [[10.068, 9.477, 1.492], [3.224, 3.231, 2.976], [1.549, 4.03, 9.491], [7.814, 0.582, 9.933], [6.035, 6.656, 8.476], [7.858, 8.245, 7.259], [6.197, 9.745, 2.686], [4.928, 7.435, 3.743], [10.078, 6.698, 3.198], [0.498, 8.799, 3.719], [0.948, 0.297, 5.92], [5.952, 4.174, 9.9], [7.732, 9.072, 11.011], [1.749, 8.247, 1.093], [2.258, 6.844, 7.261], [4.708, 3.398, 5.261], [9.328, 6.105, 5.99], [10.677, 0.749, 0.443], [7.881, 10.954, 6.809], [8.246, 1.827, 5.263], [8.289, 0.25, 1.623], [1.584, 2.52, 0.624], [0.974, 4.39, 4.032], [5.377, 4.104, 1.334], [3.283, 9.97, 2.911], [10.906, 2.851, 6.003], [2.077, 0.0, 0.302], [6.673, 6.56, 10.962], [6.721, 4.139, 6.76], [5.26, 10.451, 0.424], [1.888, 5.43, 0.938], [10.879, 7.628, 7.847], [6.018, 1.773, 8.311], [10.16, 6.595, 0.335], [4.136, 4.243, 7.642], [6.244, 5.049, 3.7], [8.975, 4.14, 4.168], [4.133, 5.836, 10.04], [3.613, 0.6, 6.114], [5.288, 1.24, 3.442], [9.841, 1.65, 7.931], [1.062, 1.329, 9.392], [1.091, 0.555, 3.257], [7.904, 3.609, 0.231], [3.809, 0.59, 9.105], [9.845, 2.018, 3.125], [8.364, 5.494, 8.462], [3.262, 8.687, 9.992], [7.259, 2.623, 2.858], [5.824, 1.844, 0.194], [1.111, 6.517, 9.639], [5.931, 9.627, 5.834], [1.422, 9.754, 8.143], [7.158, 7.095, 2.406], [0.338, 5.057, 7.298], [10.161, 3.781, 9.596], [10.133, 9.526, 9.483], [4.377, 7.831, 0.994], [10.731, 4.18, 1.412], [7.307, 7.206, 4.934], [6.018, 9.817, 8.378], [2.12, 2.382, 7.404], [9.623, 10.653, 4.362], [10.232, 9.841, 6.831], [3.18, 9.085, 5.436], [5.259, 6.085, 6.107]], "Si": [[8.549, 2.59, 3.868], [6.336, 6.644, 3.785], [0.915, 6.441, 7.985], [5.737, 5.847, 9.841], [7.022, 9.624, 7.09], [1.043, 1.164, 11.022], [6.323, 3.422, 0.25], [11.015, 9.272, 8.119], [5.124, 4.499, 6.436]]}}, "structure_relaxed_by_dft": {"cubic_cell_side_angstrom": 10.988, "positions_angstrom": {"Hf": [[2.207, 0.438, 7.511], [6.438, 0.446, 1.975], [7.093, 6.113, 6.743], [3.272, 9.661, 0.837], [9.622, 0.68, 5.915], [10.329, 10.819, 2.708], [4.823, 8.84, 4.193], [1.607, 4.1, 2.056], [0.036, 7.561, 1.884], [9.073, 10.449, 10.82], [1.935, 10.07, 4.407], [0.311, 3.101, 7.83], [10.468, 4.914, 5.026], [5.741, 0.265, 9.595], [6.228, 8.147, 1.109], [2.671, 7.039, 10.558], [0.084, 4.648, 10.63], [5.24, 3.282, 3.183]], "La": [[8.405, 4.859, 1.852], [3.929, 8.284, 7.611], [8.716, 7.196, 9.61], [3.469, 3.127, 9.293], [5.628, 1.175, 6.042], [7.928, 2.995, 8.468], [9.33, 8.162, 5.044], [1.97, 2.348, 4.775]], "O": [[9.995, 9.171, 1.403], [3.317, 3.229, 2.668], [1.501, 4.278, 9.201], [7.738, 0.515, 9.825], [5.636, 6.611, 8.417], [7.779, 8.131, 7.233], [6.224, 9.559, 2.783], [4.902, 7.102, 3.295], [10.396, 6.507, 3.547], [0.422, 9.017, 3.573], [0.781, 0.343, 5.755], [5.837, 4.086, 9.752], [7.689, 8.925, 10.952], [1.688, 8.329, 0.962], [2.324, 6.801, 8.392], [4.495, 3.375, 5.146], [8.943, 5.912, 5.88], [10.752, 0.638, 0.468], [7.675, 10.875, 6.756], [7.94, 1.952, 5.335], [8.378, 0.192, 1.649], [1.511, 2.81, 0.371], [1.196, 4.447, 3.951], [5.726, 4.15, 1.397], [3.45, 9.757, 2.957], [10.785, 3.036, 5.81], [2.427, 0.365, 0.287], [6.597, 6.443, 10.849], [6.457, 4.112, 6.697], [5.301, 10.295, 0.518], [1.613, 5.75, 0.949], [10.915, 7.6, 7.371], [5.871, 1.793, 8.304], [9.85, 6.362, 0.656], [3.916, 4.289, 7.545], [6.42, 4.883, 3.799], [9.034, 4.009, 3.948], [4.012, 5.593, 10.281], [3.304, 0.355, 5.694], [5.332, 1.248, 3.48], [9.808, 1.65, 7.678], [1.159, 1.411, 9.209], [1.257, 0.531, 3.141], [7.906, 3.384, 0.024], [3.853, 0.342, 8.568], [9.868, 1.61, 3.687], [8.036, 5.456, 8.399], [3.261, 8.825, 9.865], [7.363, 2.443, 2.747], [5.699, 1.793, 0.269], [0.139, 6.413, 9.539], [5.686, 9.498, 5.982], [1.429, 9.63, 7.938], [7.297, 6.942, 2.397], [0.485, 5.157, 6.975], [10.002, 3.708, 9.317], [10.083, 9.331, 9.336], [4.294, 7.771, 0.816], [10.633, 3.984, 1.542], [6.955, 7.381, 4.888], [6.019, 9.595, 8.479], [2.121, 2.425, 7.152], [9.178, 10.306, 4.284], [10.008, 9.81, 6.735], [3.132, 8.631, 5.324], [5.045, 6.065, 5.93]], "Si": [[8.517, 2.476, 3.91], [6.353, 6.478, 3.682], [0.808, 6.343, 8.042], [5.558, 5.756, 9.789], [6.924, 9.506, 7.12], [1.151, 1.267, 10.861], [6.321, 3.314, 0.171], [10.873, 9.17, 7.914], [4.888, 4.497, 6.318]]}}, "run_times": ["melt and quench on the learned potential PET-MAD-S 1.6 (with VASP's single points, to correct its pressure), 6 runs (96 to 101 atoms): 4,659 to 8,753 s each on 4 vCPUs (AMD EPYC, Intel Xeon).", "r²SCAN+rVV10 relaxation in VASP, 6 runs (96 to 101 atoms): 465 to 3,992 s each on 16 vCPUs (AMD EPYC).", "r²SCAN response to a field in VASP, 4 runs (96 to 101 atoms): 1,265 to 2,604 s each on 16 vCPUs (AMD EPYC, Intel Xeon).", "r²SCAN+rVV10 force constants in VASP, 4 runs (96 to 101 atoms): 680 to 2,619 s each on 16 vCPUs (AMD EPYC, Intel Xeon).", "r²SCAN+rVV10 elastic constants in VASP, 6 runs (96 to 101 atoms): 1,608 to 3,398 s each on 16 vCPUs (AMD EPYC, Intel Xeon).", "HSE06 levels in VASP, 4 runs (96 to 101 atoms): 178 to 371 s each on 16 vCPUs (AMD EPYC, Intel Xeon).", "r²SCAN optical spectrum in VASP, 4 runs (96 to 101 atoms): 970 to 1,232 s each on 16 vCPUs (AMD EPYC, Intel Xeon)."]}